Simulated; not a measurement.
{"material": "amorphous Ge₂₆Se₄₃Te₃₁", "family": "infrared chalcogenide glasses", "design": {"base": "Se", "second": "Ge", "second_percent": 26, "third": "Te", "third_percent": 31, "fourth": null, "fourth_percent": 0}, "nominal_atomic_percent": {"Ge": 26.0, "Se": 43.0, "Te": 31.0}, "method": "One cell of this glass, which learned potentials quenched from the melt and DFT then relaxed. One cell's values scatter about the glass's. The melts were cooled under a load, which was chosen to bring six trial glasses near their measured densities. So fast a quench leaves more disorder than a real glass has, and the composition may really crystallise or unmix. VASP then calculated the cells in r²SCAN+rVV10 at one k-point, without spin. A cell counts as relaxed if no force is over 0.15 eV/Å. A learned potential proposes how the ions follow a strain or a field, and directions in which it slides are pinned. That can leave one cell's modulus a fifth too high. The moduli are Voigt's averages, an upper bound. Neighbours are counted within 0.4 Å of the sum of their covalent radii but not across four-membered rings, and their means are over the atoms. The mean bond length averages each kind of bond's median. The formation energy is from the elements' crystals and molecules, whose runs had their own cutoff and k-meshes, with no correction. The electrons' responses are plain r²SCAN's. The spectrum is of independent electrons on a finer mesh, with the empty bands raised by HSE06's shift. Tauc's line is fitted where α is 100,000 to 400,000 per cm. The index is at 1550 nm, from that spectrum alone. The index leaves out the defects' absorption, below the Tauc gap or under 0.25 eV in r²SCAN. A nearly gapless cell's index can be a fifth from the others'.", "check_against_measurements": {"summary": "Against measurements on chalcogenide films and glasses, this method's mean error, and its root-mean-square error in a change, were: density 3% low and 4% (32 cases, and 1 with no value); Young's modulus 14% low and 20% (32 cases); index 7% high and 11% (18 cases); dielectric constant κ 4% high and 24% (8 cases, and 2 with no value); Tauc gap 22% low and 29% (27 cases). Over amorphous materials of all sorts, they were 1% high and 2% for 50 bond lengths, and 1% high and 13% for 53 coordination numbers. Between like materials the Tauc gap did no better than predicting no change. There were too few cases to judge dielectric constant κ. No formation energy or thermal conductivity was compared.", "properties": {"density": {"bar": "met", "least_change_taken_as_resolved": "10%"}, "Young's modulus": {"bar": "missed, with an error in a change of 20%, against a bar of 13% and 44% for predicting no change", "least_change_taken_as_resolved": "22%"}, "refractive index": {"bar": "missed, with an error in a change of 11%, against a bar of 3.5% and 22% for predicting no change", "least_change_taken_as_resolved": "13%"}, "mean bond length": {"bar": "missed, with an error in a change of 2.7% among films, against a bar of 2% and 22% for predicting no change", "least_change_taken_as_resolved": "4%"}, "mean coordination number": {"bar": "missed, with an error in a change of 13% (15% among films), against a bar of 10% and 69% for predicting no change", "least_change_taken_as_resolved": "17%"}}, "failed": {"Tauc gap, between like materials": "an error in a change of 29%, against a bar of 9% and 24% for predicting no change"}}, "atoms_in_the_cell": {"Ge": 26, "Se": 43, "Te": 31}, "density_g_per_cm3": 4.78, "youngs_modulus_gpa": 19.229, "mean_coordination": 2.52, "mean_bond_length_angstrom": 2.487, "formation_energy_ev_per_atom": -0.101, "static_dielectric_constant": 10.995, "refractive_index": 2.948, "tauc_gap_ev": 1.217, "bulk_modulus_gpa": 14.661, "shear_modulus_gpa": 7.503, "electronic_dielectric_constant": 8.284, "hse06_gap_between_levels_at_gamma_ev": 1.014, "failures": [], "structure_from_the_learned_potential": {"cubic_cell_side_angstrom": 14.723, "positions_angstrom": {"Ge": [[10.599, 13.23, 13.602], [3.007, 9.496, 13.126], [10.589, 9.14, 10.222], [1.258, 11.073, 10.505], [5.025, 11.451, 10.689], [13.08, 3.84, 12.244], [4.207, 3.845, 11.754], [5.29, 7.562, 0.72], [8.362, 8.609, 1.793], [11.766, 6.464, 11.271], [8.519, 13.675, 5.975], [5.91, 5.067, 10.387], [6.401, 6.422, 4.12], [8.614, 11.87, 11.628], [7.121, 6.293, 14.184], [7.788, 4.953, 7.013], [2.862, 5.493, 9.176], [5.375, 12.241, 7.064], [5.664, 2.936, 0.342], [14.624, 13.027, 13.347], [5.971, 1.084, 13.434], [1.291, 0.755, 3.899], [10.9, 0.988, 7.888], [3.253, 14.501, 6.887], [1.49, 4.169, 6.81], [14.568, 0.669, 7.261]], "Se": [[13.958, 12.036, 11.297], [1.675, 0.031, 8.62], [11.469, 10.537, 8.529], [3.472, 3.551, 7.942], [0.716, 0.416, 13.09], [14.167, 3.013, 7.246], [2.059, 4.756, 11.273], [10.94, 4.809, 12.749], [10.461, 6.939, 9.323], [12.972, 1.305, 2.16], [9.124, 14.124, 8.217], [7.384, 11.565, 5.991], [4.891, 10.437, 8.56], [6.696, 13.153, 10.924], [8.891, 11.599, 13.986], [8.637, 6.924, 3.449], [2.983, 12.592, 11.236], [14.658, 14.113, 5.239], [6.576, 4.259, 5.08], [4.712, 6.094, 2.495], [1.997, 14.1, 2.09], [5.358, 14.446, 8.011], [7.696, 7.33, 7.315], [4.702, 6.898, 9.495], [1.868, 11.525, 14.289], [6.181, 9.553, 1.713], [13.748, 5.419, 10.567], [10.631, 13.055, 11.21], [8.969, 7.789, 14.405], [1.2, 6.375, 7.747], [12.758, 1.697, 11.277], [4.445, 2.259, 2.212], [4.208, 4.502, 14.02], [6.979, 0.622, 5.182], [8.335, 9.851, 10.455], [11.932, 8.679, 12.131], [3.158, 1.509, 5.231], [3.01, 7.709, 14.656], [3.429, 12.455, 5.689], [0.064, 2.656, 3.155], [6.962, 3.582, 8.821], [12.764, 14.259, 8.261], [1.572, 8.864, 11.364]], "Te": [[4.311, 1.299, 11.453], [13.518, 9.023, 8.15], [12.309, 7.159, 1.464], [0.795, 6.806, 3.763], [9.854, 0.946, 14.31], [2.262, 4.565, 4.346], [14.618, 3.915, 14.339], [10.802, 2.671, 9.891], [7.789, 6.185, 11.689], [12.687, 12.525, 0.332], [10.704, 2.192, 5.538], [5.503, 9.662, 12.472], [2.098, 8.941, 5.038], [14.38, 6.622, 14.368], [7.836, 4.197, 0.878], [8.037, 0.798, 2.831], [10.373, 4.686, 6.648], [0.818, 10.841, 7.945], [10.45, 9.605, 4.938], [12.176, 11.706, 5.26], [5.553, 7.949, 6.031], [12.662, 5.236, 3.338], [6.009, 13.644, 2.304], [2.619, 1.244, 0.489], [10.168, 10.354, 2.275], [0.546, 10.417, 1.46], [11.212, 3.171, 2.079], [10.505, 13.705, 4.252], [2.98, 10.263, 2.835], [8.224, 1.448, 12.176], [5.667, 13.386, 14.351]]}}, "structure_relaxed_by_dft": {"cubic_cell_side_angstrom": 14.751, "positions_angstrom": {"Ge": [[10.658, 13.148, 13.573], [3.139, 9.649, 13.105], [10.603, 9.124, 10.193], [1.35, 11.13, 10.5], [5.072, 11.574, 10.653], [13.094, 3.768, 12.162], [4.239, 3.891, 11.818], [5.429, 7.633, 0.749], [8.542, 8.532, 1.882], [11.741, 6.431, 11.302], [8.454, 13.741, 5.911], [5.932, 5.124, 10.452], [6.323, 6.486, 4.169], [8.681, 11.905, 11.523], [7.185, 6.242, 14.316], [7.728, 5.024, 7.035], [2.856, 5.507, 9.25], [5.316, 12.327, 7.028], [5.659, 2.873, 0.423], [14.668, 13.02, 13.284], [5.923, 1.019, 13.551], [1.147, 0.871, 3.924], [10.847, 1.021, 7.84], [3.154, 14.59, 6.868], [1.473, 4.2, 6.846], [14.517, 0.748, 7.292]], "Se": [[14.016, 11.931, 11.295], [1.604, 0.085, 8.639], [11.536, 10.498, 8.497], [3.441, 3.557, 8.002], [0.785, 0.335, 13.028], [14.14, 3.094, 7.279], [2.084, 4.788, 11.368], [11.001, 4.779, 12.817], [10.443, 6.908, 9.339], [13.001, 1.329, 2.141], [9.117, 14.129, 8.153], [7.34, 11.62, 6.006], [4.853, 10.524, 8.545], [6.751, 13.253, 10.912], [9.092, 11.35, 13.804], [8.603, 6.913, 3.615], [3.036, 12.704, 11.234], [14.579, 14.225, 5.268], [6.449, 4.32, 5.155], [4.637, 6.245, 2.525], [1.928, 14.182, 2.191], [5.25, 14.511, 8.018], [7.62, 7.417, 7.334], [4.707, 6.93, 9.533], [2.016, 11.649, 14.283], [6.418, 9.612, 1.674], [13.757, 5.461, 10.595], [10.631, 13.226, 11.175], [9.194, 7.526, 14.623], [1.199, 6.403, 7.828], [12.667, 1.674, 11.125], [4.389, 2.36, 2.325], [4.297, 4.531, 14.093], [6.894, 0.669, 5.184], [8.367, 9.972, 10.208], [11.812, 8.65, 12.184], [2.994, 1.644, 5.282], [3.18, 7.854, 14.627], [3.364, 12.557, 5.639], [14.684, 2.782, 3.17], [6.993, 3.636, 8.88], [12.718, 14.344, 8.274], [1.682, 8.937, 11.393]], "Te": [[4.388, 1.352, 11.469], [13.632, 9.026, 8.213], [12.868, 7.008, 1.01], [0.556, 6.934, 4.085], [9.835, 0.754, 14.449], [2.132, 4.699, 4.368], [14.653, 3.31, 14.164], [10.664, 2.675, 9.854], [7.76, 6.315, 11.796], [12.779, 12.512, 0.274], [10.61, 2.222, 5.498], [5.606, 9.739, 12.38], [1.943, 9.106, 5.083], [0.453, 5.928, 0.055], [7.799, 4.173, 1.039], [7.939, 0.727, 2.832], [10.308, 4.743, 6.563], [0.844, 10.895, 7.95], [10.484, 9.615, 5.087], [12.075, 11.845, 5.4], [5.461, 7.996, 6.085], [12.21, 5.407, 3.17], [5.934, 13.586, 2.315], [2.631, 1.309, 0.646], [10.609, 9.974, 2.337], [0.737, 10.369, 1.345], [11.177, 3.186, 1.931], [10.417, 13.725, 4.157], [3.086, 10.171, 2.845], [8.208, 1.501, 12.381], [6.004, 13.302, 14.372]]}}, "run_times": ["melt and quench on a learned NEP in LAMMPS, and an anneal on PET-MAD-S 1.6, 6 runs (100 atoms): 950 to 1,455 s each on 4 vCPUs (AMD EPYC, Intel Xeon).", "r²SCAN+rVV10 relaxation in VASP, 6 runs (100 atoms): 677 to 1,605 s each on 16 vCPUs (AMD EPYC, Intel Xeon).", "r²SCAN response to a field in VASP, 4 runs (100 atoms): 2,450 to 3,162 s each on 16 vCPUs (AMD EPYC).", "r²SCAN+rVV10 force constants in VASP, 4 runs (100 atoms): 536 to 1,141 s each on 16 vCPUs (AMD EPYC, Intel Xeon).", "r²SCAN+rVV10 elastic constants in VASP, 6 runs (100 atoms): 788 to 1,621 s each on 16 vCPUs (AMD EPYC, Intel Xeon).", "HSE06 levels in VASP, 4 runs (100 atoms): 197 to 232 s each on 16 vCPUs (AMD EPYC, Intel Xeon).", "r²SCAN optical spectrum in VASP, 4 runs (100 atoms): 577 to 1,523 s each on 16 vCPUs (AMD EPYC)."]}